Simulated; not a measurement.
{"formula": "TlNp2Br8", "space_group": "P-1", "property": "magnetic ground state among collinear orders", "method": {"name": "r²SCAN+rVV10", "program": "dft", "known_error": "On compounds of Ce, Yb and the actinides in our tests, it told rightly whether a magnet has a net moment or is an antiferromagnet in 29 of 41, and gave moments to 30 of 43 that have no magnetic order."}, "notes": ["The moments are spins alone, and a site's is that within a sphere whose radius is about 0.4 of its atom's shortest bond.", "A label such as Br2 counts that element's sites, in the structure's order.", "The values with spin–orbit coupling rest on a further run, with no atom moved and the spins started along c. All the others leave it out. A small change in an actinide's spin doesn't show that the coupling matters little.", "The polarisation is averaged over about 0.1 eV.", "A partly filled 5f shell has several states in r²SCAN, and a calculation can end in one that is up to 0.1 eV per atom above the lowest, with another gap and another ranking of the magnetic orders. An order of the 5f electrons can distort a crystal far more here than it really does: in our tests it strained a cubic one by 3.5%.", "The moments on neptunium are the spins alone, without the orbital moment, which opposes the spin and is usually as large or larger. The real moments on neptunium, and their order, may be quite different, or they may vanish.", "r²SCAN+rVV10 can give a metal moments that are too large, or that the real one lacks, and can choose the wrong order."], "caution": "Some of these results are doubtful; see the notes after them.", "structure": {"cell": {"a": 5.783, "b": 7.495, "c": 8.269, "alpha": 111.42, "beta": 94.43, "gamma": 96.88}, "sites": [["Tl", "1a", 0, 0, 0], ["Np", "2i", 0.4859, 0.6724, 0.3137], ["Br", "2i", 0.0092, 0.7006, 0.2164], ["Br", "2i", 0.2173, 0.3749, 0.4103], ["Br", "2i", 0.3448, 0.931, 0.6416], ["Br", "2i", 0.4685, 0.7042, 0.9532]], "relaxed_in": "r²SCAN+rVV10", "starting_structure": "a calculated one from the Alexandria database"}, "values": {"magnetic_order": "ferromagnetic", "kind_of_order_is_decided_in_this_method": false, "net_moment_μB_per_formula_unit": 7.0, "magnetisation_T": 0.25, "site_moments_μB": {"Np": 3.4, "Br2": -0.05, "Br3": -0.04}, "spin_polarisation_at_fermi_level_percent": 100, "whole_band_gap_of_the_insulating_spin_eV": 2.79, "with_spin_orbit": {"sizes_of_spin_moments_μB": {"Np": 3.25}, "net_spin_moment_μB_per_formula_unit": 6.75}, "without_it_on_the_same_k_points": {"sizes_of_spin_moments_μB": {"Np": 3.4}, "net_spin_moment_μB_per_formula_unit": 7.0}, "list_of_orders_from_another_structure_or_filling": [{"order": "spins opposed in none of the Np–Np pairs at 4.77 Å, half at 4.82 Å and none at 5.68 Å", "energy_meV_per_magnetic_atom": -18.3}, {"order": "spins opposed in none of the Np–Np pairs at 4.77 Å, half at 4.82 Å and all at 5.68 Å", "energy_meV_per_magnetic_atom": -16.2}, {"order": "spins opposed in all of the Np–Np pairs at 4.77 Å, half at 4.82 Å and none at 5.68 Å", "energy_meV_per_magnetic_atom": -12.8}, {"order": "spins opposed in none of the Np–Np pairs at 4.77 Å, all at 4.82 Å and none at 5.68 Å", "energy_meV_per_magnetic_atom": -6.1}, {"order": "parallel spins", "energy_meV_per_magnetic_atom": 0}]}, "ground_state": {"method": "r²SCAN+rVV10", "program": "dft", "energy_above_hull_meV_per_atom": 24}, "notes_on_the_results": {"notes": ["By their coarse meshes of k-points, the list's energies can be several meV off.", "The runs in the list of orders had another structure, spin state or filling of the orbitals than the ground state, so their energies don't measure the coupling of its spins.", "The crystal's relaxation began in space group C2/m with 11 atoms in the primitive cell, and didn't keep that symmetry.", "The magnetic order is undecided, since the lowest states are too close to rank with confidence. One of them has opposed spins and no net moment, and the values are for another. The pairs that Br bridges at over 140° are Np–Br–Np at 5.78 Å (145°).", "This is the lowest state found from 12 collinear starts. The list's distances and energies, per Np, are from rougher runs with fewer k-points, on the structure to which parallel spins first relaxed. With the two compared states relaxed and with the full k-points, the best other state lies 0.9 meV per Np higher. The list leaves out further states, from −5.8 up.", "Parallel spins gain 63 meV per Np by a distortion that changes the crystal's symmetry, to which an opposed order led, and the comparison allows for that. Much of that gain may come from another filling of the f orbitals, and not from the atoms' moves.", "The ground state's Fermi level lies about 0.2 eV below a gap of about 1.0 eV, with 1 hole between them for every 11 atoms. It is a half-metal, with its gap in the minority spin. r²SCAN puts the filled 5f levels of neptunium too high and the empty ones too low, which can close a gap, and then makes its magnetic order and spin polarisation unreliable. Such salts are usually insulators, so the real crystal may well have a gap."]}}